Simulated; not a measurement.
{"formula": "Y3GaO6", "space_group": "Cmc2_1", "property": "spontaneous polarisation and its reversal", "method": {"name": "r²SCAN, by the Berry phase along a path from a relaxed non-polar structure, at 0 K", "program": "The DFT code, with our own scripts for that structure, the path, the branch and the barrier", "known_error": "In our tests on 22 ferroelectric phases, the polarisation at 0 K was typically 28% from the one measured at finite temperature and usually too high, by half or more in all five with barriers under 5 meV per atom. At worst it was 6.6 times the measured one in SrBi₂Ta₂O₉ and 3.5 times in Sn₂P₂S₆, or 1.9 and 2.3 times other published values, which we took up only after seeing those misses. No measurement tests the barrier or the field."}, "notes": ["The polarisation by this route is the change from the reference, a non-polar structure halfway to the reversed crystal, on the one branch that the Berry phase follows over 7 points of a path from there to the crystal, which are interpolated and not relaxed. It is the charge that this route carries, and one that moves other atoms, or turns whole molecules, can give another size or the opposite sign.", "The reference was relaxed with its symmetry held, and is given with its own axes, origin and order of sites.", "The reference is the top of the path. Another route could be easier.", "The ideal field comes from the path's steepest slope of the energy against the polarisation, with the whole crystal turning over at once. Real crystals switch at far lower fields, by moving the walls between domains, if they don't break down first.", "The remaining notes are on the crystal's structure and ground state.", "The gap in r²SCAN is typically 20 to 30% too narrow, by our tests."], "caution": "Some of these results are doubtful; see the notes after them.", "values": {"spontaneous_polarisation_μC_per_cm2": null, "switching_barrier_upper_bound_meV_per_atom": 217, "polar_well_depth_upper_bound_meV_per_atom": 217, "ideal_switching_field_upper_bound_MV_per_cm": 204, "polarisation_by_this_route_μC_per_cm2": 32.6, "its_components_along_the_axes_μC_per_cm2": {"c": 32.6}, "quanta_between_branches_μC_per_cm2": {"c": 32.7}, "shifts_along_the_polarisation_Å": {"Y1": -0.02, "Y2": 0.23, "Ga": 0.4, "O1": -0.24, "O2": -0.17, "O3": 0.1, "O4": 0.11}, "reference_band_gap_eV": 2.54, "reference_energy_above_the_crystal_meV_per_atom": 217, "reference_structure": {"space_group": "C2/c", "cell": {"a": 8.995, "b": 10.87, "c": 5.488, "beta": 91.71}, "sites": [["Y", "4e", 0, 0.6079, 0.25], ["Y", "8f", 0.2251, 0.1192, 0.7185], ["Ga", "4e", 0, 0.1397, 0.25], ["O", "4a", 0, 0, 0], ["O", "4c", 0.25, 0.25, 0], ["O", "8f", 0.0919, 0.2456, 0.468], ["O", "8f", 0.1504, 0.4992, 0.0203]]}}, "structure": {"cell": {"a": 8.845, "b": 11.095, "c": 5.403}, "sites": [["Y", "4a", 0, 0.1023, 0], ["Y", "8b", 0.1933, 0.3946, 0.0467], ["Ga", "4a", 0, 0.3068, 0.5786], ["O", "4a", 0, 0.2849, 0.2421], ["O", "4a", 0, 0.4601, 0.7219], ["O", "8b", 0.1575, 0.2361, 0.7565], ["O", "8b", 0.1604, 0.0167, 0.2742]], "relaxed_in": "r²SCAN", "starting_structure": "a calculated one from the Materials Project"}, "ground_state": {"method": "r²SCAN", "program": "dft", "energy_above_hull_meV_per_atom": 1, "magnetic_order": "none"}, "notes_on_the_results": {"notes": ["The polarisation is given as this route's and not as the crystal's, since the route carries so little charge for its barrier that a field is unlikely to drive it.", "The shifts of the crystal's sites run from the reference to the crystal, and are measured from the mean of the O atoms. The largest shift in any direction is 0.81 Å, of Ga.", "The path has a gap at every point that was calculated.", "Another reference, in space group P2_1/m, lies 257 meV per atom above the crystal. Its unrelaxed path's barrier is 257 meV per atom. It gives the same polarisation.", "Of four possible references that were found, DFT was given only the two that a learned potential, PET-OMat, chose after relaxing each itself. No value here is the potential's."]}, "run_times": {"this_property": ["The learned potential PET-OMat, screening of polarisation-switching paths (20 atoms, 4 paths): 24 s on 4 vCPUs (Intel Xeon).", "r²SCAN relaxation, 3 runs (20 atoms): from 21 s (90 k-points, 2 steps) to 85 s (40 k-points, 15 steps) on 16 vCPUs (AMD EPYC), summing to 3.2 min.", "r²SCAN single point, 2 runs (20 atoms): 16 s (168 k-points) and 17 s (180 k-points) on 16 vCPUs (AMD EPYC).", "r²SCAN single point with band energies, 2 runs (20 atoms): 10 s (48 k-points, bands at 91 k-points) and 28 s (90 k-points, bands at 171 k-points) on 16 vCPUs.", "r²SCAN single point with band energies, 2 runs (20 atoms, bands at 5 k-points): 13 s (48 k-points) and 21 s (90 k-points) on 4 vCPUs (AMD EPYC).", "r²SCAN single point with Berry-phase polarisation, 8 runs (20 atoms): from 38 s to 1.7 min (both of those: 80 k-points) on 4 vCPUs, summing to 8.0 min.", "r²SCAN single point with Berry-phase polarisation, 6 runs (20 atoms, 175 k-points): 38 to 60 s each on 16 vCPUs, summing to 5.0 min.", "Together these used 3.1 vCPU-hours."]}}